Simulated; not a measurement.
{"material": "amorphous Ta₀.₆Ti₀.₄O₁.₆₇N₀.₄₂ on GaN", "family": "amorphous insulators on GaN and silicon carbide", "design": {"channel": "GaN", "host": "Ta", "guest": "Ti", "share": 0.4, "nitrogen": 0.2}, "what": "one periodic stack of amorphous Ta₀.₆Ti₀.₄O₁.₆₇N₀.₄₂ and GaN(0001), with two interfaces", "formula": "Ga120Ta21Ti14H18N137O64", "method": "Quenched from the melt with the learned potential PET-MAD, and partly relaxed in r²SCAN with the channel's inner planes held. The barriers use this stack's line-up, HSE06 edges for the channel, and dielectric-dependent PBE0 edges for the vibrating glass. The channel is two mirrored halves, whose backs are capped with hydrogen and face each other across a gap.", "check_against_measurements": {"summary": "Barriers for holes were compared with 18 photoemission values from three groups, mostly of simple oxides on GaN. A change of insulator within one group's values was 0.63 eV off, against 1.03 eV for predicting no change, but among the metal oxides alone it was hardly better than predicting no change. Barriers for electrons failed the same check (1.6 eV off, no better than no change), and oxynitrides, the interface's own dipole and the other properties are unchecked.", "properties": {"barrier for holes": {"bar": "missed, with an error in a change of 0.63 eV, where 0.5 was allowed and predicting no change gives 1.03", "least_change_taken_as_resolved": "0.65 eV"}}, "failed": {"barrier for electrons": "an error in a change of 1.63 eV, against a bar of 0.50 and 1.60 for predicting no change"}}, "known_limit": "Against 12 measured cases on GaN and SiC, ten of this method's conduction edges were within about 0.8 eV, as often high as low. MgO's was about 3 eV too low, and that of an oxide of Al and Ti 1.5 eV too high. So a change in the barrier for electrons between insulators was no better than predicting none.", "caveats": ["By our own rule, a cell is partly crystallised if its cations' strongest Bragg peak is over half a perfect crystal's. Glassy ones have 0.15 to 0.4 of it, and some lie between.", "The hybrid's gaps of these glasses can miss those of real films by about 2 eV either way. Silica's is 9.9 eV against a measured 8.9 (Afanas'ev and Stesmans, 2000), and MgO's barriers on GaN are 2.3 eV for holes and 0.1 for electrons, against a measured 1.2 and 2.8 (Supardan and colleagues, 2019)."], "against_photoemission": "This very pair wasn't compared. In the check's Ta₂O₅ on GaN, the insulator's conduction edge over the channel's valence edge is 0.78 eV above one group's measured value, and the barrier for holes is 0.44 eV above one group's measured value. Nitrogen moves the valence edge, and this design may miss by another amount.", "quench_ps": 13.8, "partly_crystallised": false, "strongest_bragg_peak_of_the_cations": 0.266, "barriers_ev": {"electrons": 0.802, "holes": 0.144}, "r2scan_gap_at_one_k_point_ev": 2.151, "largest_force_left_ev_angstrom": 0.31, "structure_from_learned_potential": {"lattice_angstrom": [[9.567, 5.524, 0.0], [-9.567, 5.524, 0.0], [0.0, 0.0, 46.675]], "sites_fractional": [["Ga", 0.9976, 0.4994, 0.6018], ["Ga", 0.1675, 0.8324, 0.5991], ["Ga", 0.9976, 0.9986, 0.5998], ["Ga", 0.1611, 0.3301, 0.5996], ["Ga", 0.3271, 0.6625, 0.5995], ["Ga", 0.3311, 0.1637, 0.6007], ["Ga", 0.4981, 0.4995, 0.6001], ["Ga", 0.6631, 0.8312, 0.6006], ["Ga", 0.4988, 0.0022, 0.6014], ["Ga", 0.6658, 0.3321, 0.6025], ["Ga", 0.8301, 0.6712, 0.6051], ["Ga", 0.8277, 0.1639, 0.6008], ["N", 0.1626, 0.6636, 0.5865], ["N", 0.3336, 0.9999, 0.5862], ["N", 0.165, 0.1656, 0.5872], ["N", 0.3293, 0.4964, 0.5872], ["N", 0.4961, 0.832, 0.5876], ["N", 0.4987, 0.332, 0.5882], ["N", 0.6658, 0.6667, 0.5871], ["N", 0.8293, 0.9971, 0.5871], ["N", 0.6641, 0.1667, 0.5867], ["N", 0.8314, 0.5041, 0.5899], ["N", 0.9978, 0.8311, 0.588], ["N", 0.9945, 0.3317, 0.587], ["Ga", 0.1659, 0.666, 0.545], ["Ga", 0.334, 0.0001, 0.5451], ["Ga", 0.1668, 0.1665, 0.5453], ["Ga", 0.3331, 0.4996, 0.5452], ["Ga", 0.4999, 0.8338, 0.5456], ["Ga", 0.5003, 0.3329, 0.5459], ["Ga", 0.6675, 0.667, 0.5456], ["Ga", 0.8326, 0.9998, 0.5454], ["Ga", 0.6663, 0.1668, 0.5455], ["Ga", 0.833, 0.501, 0.5468], ["Ga", 0.9989, 0.8321, 0.5458], ["Ga", 0.9988, 0.3332, 0.5454], ["N", 0.0, 0.5, 0.5318], ["N", 0.1667, 0.8333, 0.5318], ["N", 0.0, 0.0, 0.5318], ["N", 0.1667, 0.3333, 0.5318], ["N", 0.3333, 0.6667, 0.5318], ["N", 0.3333, 0.1667, 0.5318], ["N", 0.5, 0.5, 0.5318], ["N", 0.6667, 0.8333, 0.5318], ["N", 0.5, 0.0, 0.5318], ["N", 0.6667, 0.3333, 0.5318], ["N", 0.8333, 0.6667, 0.5318], ["N", 0.8333, 0.1667, 0.5318], ["Ga", 0.0, 0.5, 0.4898], ["Ga", 0.1667, 0.8333, 0.4898], ["Ga", 0.0, 0.0, 0.4898], ["Ga", 0.1667, 0.3333, 0.4898], ["Ga", 0.3333, 0.6667, 0.4898], ["Ga", 0.3333, 0.1667, 0.4898], ["Ga", 0.5, 0.5, 0.4898], ["Ga", 0.6667, 0.8333, 0.4898], ["Ga", 0.5, 0.0, 0.4898], ["Ga", 0.6667, 0.3333, 0.4898], ["Ga", 0.8333, 0.6667, 0.4898], ["Ga", 0.8333, 0.1667, 0.4898], ["N", 0.1667, 0.6667, 0.4761], ["N", 0.3333, 1.0, 0.4761], ["N", 0.1667, 0.1667, 0.4761], ["N", 0.3333, 0.5, 0.4761], ["N", 0.5, 0.8333, 0.4761], ["N", 0.5, 0.3333, 0.4761], ["N", 0.6667, 0.6667, 0.4761], ["N", 0.8333, 1.0, 0.4761], ["N", 0.6667, 0.1667, 0.4761], ["N", 0.8333, 0.5, 0.4761], ["N", 0.0, 0.8333, 0.4761], ["N", 1.0, 0.3333, 0.4761], ["Ga", 0.1667, 0.6667, 0.4342], ["Ga", 0.3333, 1.0, 0.4342], ["Ga", 0.1667, 0.1667, 0.4342], ["Ga", 0.3333, 0.5, 0.4342], ["Ga", 0.5, 0.8333, 0.4342], ["Ga", 0.5, 0.3333, 0.4342], ["Ga", 0.6667, 0.6667, 0.4342], ["Ga", 0.8333, 1.0, 0.4342], ["Ga", 0.6667, 0.1667, 0.4342], ["Ga", 0.8333, 0.5, 0.4342], ["Ga", 0.0, 0.8333, 0.4342], ["Ga", 1.0, 0.3333, 0.4342], ["N", 0.0, 0.5, 0.4205], ["N", 0.1667, 0.8333, 0.4205], ["N", 0.0, 0.0, 0.4205], ["N", 0.1667, 0.3333, 0.4205], ["N", 0.3333, 0.6667, 0.4205], ["N", 0.3333, 0.1667, 0.4205], ["N", 0.5, 0.5, 0.4205], ["N", 0.6667, 0.8333, 0.4205], ["N", 0.5, 0.0, 0.4205], ["N", 0.6667, 0.3333, 0.4205], ["N", 0.8333, 0.6667, 0.4205], ["N", 0.8333, 0.1667, 0.4205], ["Ga", 0.0, 0.5, 0.3786], ["Ga", 0.1667, 0.8333, 0.3786], ["Ga", 0.0, 0.0, 0.3786], ["Ga", 0.1667, 0.3333, 0.3786], ["Ga", 0.3333, 0.6667, 0.3786], ["Ga", 0.3333, 0.1667, 0.3786], ["Ga", 0.5, 0.5, 0.3786], ["Ga", 0.6667, 0.8333, 0.3786], ["Ga", 0.5, 0.0, 0.3786], ["Ga", 0.6667, 0.3333, 0.3786], ["Ga", 0.8333, 0.6667, 0.3786], ["Ga", 0.8333, 0.1667, 0.3786], ["N", 0.1667, 0.6667, 0.3648], ["N", 0.3333, 1.0, 0.3648], ["N", 0.1667, 0.1667, 0.3648], ["N", 0.3333, 0.5, 0.3648], ["N", 0.5, 0.8333, 0.3648], ["N", 0.5, 0.3333, 0.3648], ["N", 0.6667, 0.6667, 0.3648], ["N", 0.8333, 1.0, 0.3648], ["N", 0.6667, 0.1667, 0.3648], ["N", 0.8333, 0.5, 0.3648], ["N", 0.0, 0.8333, 0.3648], ["N", 1.0, 0.3333, 0.3648], ["H", 0.3333, 1.0, 0.343], ["H", 0.1667, 0.1667, 0.343], ["H", 0.3333, 0.5, 0.343], ["H", 0.5, 0.8333, 0.343], ["H", 0.6667, 0.6667, 0.343], ["H", 0.6667, 0.1667, 0.343], ["H", 0.8333, 0.5, 0.343], ["H", 0.0, 0.8333, 0.343], ["H", 1.0, 0.3333, 0.343], ["Ga", 0.9957, 0.506, 0.9974], ["Ga", 0.1653, 0.8365, 0.0008], ["Ga", 0.997, 0.0044, 0.007], ["Ga", 0.1608, 0.3384, 0.9997], ["Ga", 0.3284, 0.6702, 0.9998], ["Ga", 0.3353, 0.1727, 0.999], ["Ga", 0.4989, 0.5049, 0.999], ["Ga", 0.6618, 0.8336, 0.0009], ["Ga", 0.4979, 0.0047, 0.0007], ["Ga", 0.6654, 0.3399, 0.0], ["Ga", 0.8279, 0.6696, 0.0014], ["Ga", 0.8285, 0.1747, 0.9984], ["N", 0.161, 0.6679, 0.0142], ["N", 0.3307, 0.005, 0.0135], ["N", 0.166, 0.172, 0.0129], ["N", 0.33, 0.5023, 0.0126], ["N", 0.496, 0.8367, 0.0136], ["N", 0.498, 0.3386, 0.0136], ["N", 0.6631, 0.6691, 0.0151], ["N", 0.83, 0.0066, 0.013], ["N", 0.6639, 0.1714, 0.0143], ["N", 0.8327, 0.5051, 0.0142], ["N", 0.9974, 0.8373, 0.0139], ["N", 0.9954, 0.3388, 0.0135], ["Ga", 0.1653, 0.6656, 0.0555], ["Ga", 0.3334, 0.0009, 0.0555], ["Ga", 0.1689, 0.1694, 0.056], ["Ga", 0.3336, 0.5007, 0.055], ["Ga", 0.4989, 0.8336, 0.0555], ["Ga", 0.5006, 0.3347, 0.0553], ["Ga", 0.6659, 0.6662, 0.0561], ["Ga", 0.831, 0.0012, 0.0561], ["Ga", 0.6667, 0.1677, 0.0556], ["Ga", 0.834, 0.4999, 0.0555], ["Ga", 0.9997, 0.8319, 0.0565], ["Ga", 0.9991, 0.3346, 0.0551], ["N", 0.0, 0.5, 0.0694], ["N", 0.1667, 0.8333, 0.0694], ["N", 0.0, 0.0, 0.0694], ["N", 0.1667, 0.3333, 0.0694], ["N", 0.3333, 0.6667, 0.0694], ["N", 0.3333, 0.1667, 0.0694], ["N", 0.5, 0.5, 0.0694], ["N", 0.6667, 0.8333, 0.0694], ["N", 0.5, 0.0, 0.0694], ["N", 0.6667, 0.3333, 0.0694], ["N", 0.8333, 0.6667, 0.0694], ["N", 0.8333, 0.1667, 0.0694], ["Ga", 0.0, 0.5, 0.1113], ["Ga", 0.1667, 0.8333, 0.1113], ["Ga", 0.0, 0.0, 0.1113], ["Ga", 0.1667, 0.3333, 0.1113], ["Ga", 0.3333, 0.6667, 0.1113], ["Ga", 0.3333, 0.1667, 0.1113], ["Ga", 0.5, 0.5, 0.1113], ["Ga", 0.6667, 0.8333, 0.1113], ["Ga", 0.5, 0.0, 0.1113], ["Ga", 0.6667, 0.3333, 0.1113], ["Ga", 0.8333, 0.6667, 0.1113], ["Ga", 0.8333, 0.1667, 0.1113], ["N", 0.1667, 0.6667, 0.125], ["N", 0.3333, 1.0, 0.125], ["N", 0.1667, 0.1667, 0.125], ["N", 0.3333, 0.5, 0.125], ["N", 0.5, 0.8333, 0.125], ["N", 0.5, 0.3333, 0.125], ["N", 0.6667, 0.6667, 0.125], ["N", 0.8333, 1.0, 0.125], ["N", 0.6667, 0.1667, 0.125], ["N", 0.8333, 0.5, 0.125], ["N", 0.0, 0.8333, 0.125], ["N", 1.0, 0.3333, 0.125], ["Ga", 0.1667, 0.6667, 0.1669], ["Ga", 0.3333, 1.0, 0.1669], ["Ga", 0.1667, 0.1667, 0.1669], ["Ga", 0.3333, 0.5, 0.1669], ["Ga", 0.5, 0.8333, 0.1669], ["Ga", 0.5, 0.3333, 0.1669], ["Ga", 0.6667, 0.6667, 0.1669], ["Ga", 0.8333, 1.0, 0.1669], ["Ga", 0.6667, 0.1667, 0.1669], ["Ga", 0.8333, 0.5, 0.1669], ["Ga", 0.0, 0.8333, 0.1669], ["Ga", 1.0, 0.3333, 0.1669], ["N", 0.0, 0.5, 0.1806], ["N", 0.1667, 0.8333, 0.1806], ["N", 0.0, 0.0, 0.1806], ["N", 0.1667, 0.3333, 0.1806], ["N", 0.3333, 0.6667, 0.1806], ["N", 0.3333, 0.1667, 0.1806], ["N", 0.5, 0.5, 0.1806], ["N", 0.6667, 0.8333, 0.1806], ["N", 0.5, 0.0, 0.1806], ["N", 0.6667, 0.3333, 0.1806], ["N", 0.8333, 0.6667, 0.1806], ["N", 0.8333, 0.1667, 0.1806], ["Ga", 0.0, 0.5, 0.2226], ["Ga", 0.1667, 0.8333, 0.2226], ["Ga", 0.0, 0.0, 0.2226], ["Ga", 0.1667, 0.3333, 0.2226], ["Ga", 0.3333, 0.6667, 0.2226], ["Ga", 0.3333, 0.1667, 0.2226], ["Ga", 0.5, 0.5, 0.2226], ["Ga", 0.6667, 0.8333, 0.2226], ["Ga", 0.5, 0.0, 0.2226], ["Ga", 0.6667, 0.3333, 0.2226], ["Ga", 0.8333, 0.6667, 0.2226], ["Ga", 0.8333, 0.1667, 0.2226], ["N", 0.1667, 0.6667, 0.2363], ["N", 0.3333, 1.0, 0.2363], ["N", 0.1667, 0.1667, 0.2363], ["N", 0.3333, 0.5, 0.2363], ["N", 0.5, 0.8333, 0.2363], ["N", 0.5, 0.3333, 0.2363], ["N", 0.6667, 0.6667, 0.2363], ["N", 0.8333, 1.0, 0.2363], ["N", 0.6667, 0.1667, 0.2363], ["N", 0.8333, 0.5, 0.2363], ["N", 0.0, 0.8333, 0.2363], ["N", 1.0, 0.3333, 0.2363], ["H", 0.3333, 1.0, 0.2581], ["H", 0.1667, 0.1667, 0.2581], ["H", 0.3333, 0.5, 0.2581], ["H", 0.5, 0.8333, 0.2581], ["H", 0.6667, 0.6667, 0.2581], ["H", 0.6667, 0.1667, 0.2581], ["H", 0.8333, 0.5, 0.2581], ["H", 0.0, 0.8333, 0.2581], ["H", 1.0, 0.3333, 0.2581], ["Ta", 0.1306, 0.8086, 0.819], ["Ti", 0.9472, 0.8824, 0.6697], ["O", 0.8053, 0.3598, 0.9105], ["Ti", 0.9694, 0.1697, 0.6599], ["O", 0.6878, 0.2991, 0.7464], ["O", 0.0112, 0.717, 0.911], ["O", 0.0621, 0.1471, 0.7421], ["N", 0.5272, 0.2154, 0.9083], ["O", 0.323, 0.6576, 0.64], ["O", 0.6584, 0.0406, 0.9081], ["O", 0.1932, 0.8454, 0.6381], ["N", 0.9308, 0.7388, 0.8306], ["O", 0.8387, 0.323, 0.8551], ["O", 0.5658, 0.4857, 0.6918], ["O", 0.3442, 0.1993, 0.9602], ["O", 0.6271, 0.8076, 0.6412], ["Ta", 0.8409, 0.021, 0.8926], ["O", 0.3709, 0.5649, 0.8052], ["O", 0.2387, 0.0509, 0.7393], ["O", 0.5113, 0.5336, 0.9601], ["Ta", 0.6207, 0.0015, 0.8336], ["O", 0.2751, 0.5171, 0.8617], ["O", 0.7286, 0.1611, 0.6987], ["O", 0.053, 0.703, 0.7824], ["Ti", 0.4788, 0.8598, 0.8997], ["O", 0.662, 0.4393, 0.8581], ["O", 0.7736, 0.7628, 0.698], ["O", 0.4454, 0.3124, 0.7461], ["O", 0.3334, 0.3556, 0.9075], ["N", 0.3039, 0.8263, 0.9082], ["Ti", 0.5923, 0.8811, 0.7646], ["O", 0.961, 0.837, 0.7432], ["Ti", 0.7696, 0.7211, 0.7377], ["O", 0.729, 0.5514, 0.7462], ["Ta", 0.8646, 0.8793, 0.8369], ["N", 0.9883, 0.5157, 0.9548], ["N", 0.4804, 0.6796, 0.9099], ["O", 0.3621, 0.8633, 0.6855], ["O", 0.5147, 0.0405, 0.9616], ["N", 0.1239, 0.9419, 0.6862], ["Ta", 0.3423, 0.7259, 0.7136], ["O", 0.2594, 0.748, 0.8246], ["O", 0.029, 0.509, 0.641], ["O", 0.3016, 0.6809, 0.9614], ["O", 0.965, 0.2049, 0.9064], ["Ti", 0.8826, 0.328, 0.8182], ["N", 0.9654, 0.9466, 0.8756], ["Ta", 0.6677, 0.2915, 0.8755], ["O", 0.5, 0.7359, 0.6886], ["Ti", 0.1178, 0.0893, 0.7122], ["O", 0.1595, 0.8301, 0.9618], ["N", 0.6812, 0.7144, 0.836], ["O", 0.6611, 0.8177, 0.9627], ["O", 0.4306, 0.7289, 0.7474], ["Ti", 0.7384, 0.5743, 0.8289], ["O", 0.6733, 0.3077, 0.6416], ["O", 0.1214, 0.3285, 0.9607], ["Ta", 0.7388, 0.1657, 0.7386], ["Ti", 0.4662, 0.815, 0.6559], ["Ta", 0.1273, 0.8453, 0.7554], ["O", 0.0083, 0.3171, 0.683], ["O", 0.3189, 0.1324, 0.6396], ["Ti", 0.5601, 0.6686, 0.803], ["O", 0.7845, 0.0184, 0.7559], ["O", 0.7659, 0.8602, 0.9139], ["N", 0.8133, 0.7073, 0.6455], ["N", 0.5021, 0.0005, 0.643], ["N", 0.813, 0.1466, 0.6414], ["N", 0.2173, 0.9632, 0.7911], ["O", 0.487, 0.8648, 0.8618], ["O", 0.2101, 0.0484, 0.9114], ["O", 0.5578, 0.0146, 0.7475], ["Ta", 0.2972, 0.9883, 0.6637], ["O", 0.2116, 0.7729, 0.7323], ["Ta", 0.0962, 0.8897, 0.8907], ["O", 0.5145, 0.519, 0.6391], ["O", 0.698, 0.5678, 0.9145], ["Ta", 0.3077, 0.1576, 0.7757], ["Ta", 0.3141, 0.5108, 0.8998], ["O", 0.72, 0.1548, 0.8074], ["Ti", 0.1329, 0.4667, 0.6625], ["N", 0.6103, 0.5276, 0.7978], ["Ta", 0.6393, 0.6546, 0.6643], ["Ta", 0.4479, 0.3081, 0.7055], ["Ti", 0.3656, 0.2149, 0.9228], ["Ta", 0.6302, 0.6802, 0.9351], ["O", 0.7861, 0.4351, 0.8031], ["N", 0.5651, 0.8608, 0.803], ["O", 0.4635, 0.1633, 0.6891], ["Ti", 0.6669, 0.1642, 0.6601], ["O", 0.1362, 0.3211, 0.6395], ["O", 0.9874, 0.0085, 0.6395], ["N", 0.6789, 0.3558, 0.9594], ["O", 0.8144, 0.6623, 0.962], ["O", 0.5688, 0.1325, 0.8529], ["O", 0.0614, 0.4914, 0.8165], ["Ta", 0.6447, 0.1777, 0.9382], ["Ta", 0.1799, 0.707, 0.9377], ["O", 0.2183, 0.558, 0.6979], ["O", 0.1871, 0.2099, 0.7888], ["Ta", 0.9699, 0.1439, 0.778], ["O", 0.1857, 0.9037, 0.856], ["N", 0.7753, 0.001, 0.8533], ["Ti", 0.2382, 0.5735, 0.8267], ["N", 0.8232, 0.2026, 0.9579], ["O", 0.6581, 0.7431, 0.7642], ["O", 0.9863, 0.2384, 0.8122], ["O", 0.9167, 0.9735, 0.8011], ["O", 0.2629, 0.2538, 0.6969], ["Ta", 0.9891, 0.3364, 0.9379], ["O", 0.1553, 0.5082, 0.9153], ["Ta", 0.6445, 0.3975, 0.7763], ["O", 0.9518, 0.0384, 0.6903], ["O", 0.915, 0.2707, 0.7599], ["O", 0.4827, 0.2366, 0.7942], ["Ta", 0.8098, 0.5165, 0.9381]]}, "structure_after_r2scan": {"lattice_angstrom": [[9.567, 5.524, 0.0], [-9.567, 5.524, 0.0], [0.0, 0.0, 46.675]], "sites_fractional": [["Ga", 0.0006, 0.4994, 0.6023], ["Ga", 0.1709, 0.8327, 0.5998], ["Ga", 0.9999, 0.9986, 0.6005], ["Ga", 0.164, 0.3301, 0.5999], ["Ga", 0.3298, 0.6627, 0.5995], ["Ga", 0.3335, 0.1628, 0.6015], ["Ga", 0.5009, 0.4995, 0.6005], ["Ga", 0.6659, 0.8305, 0.6002], ["Ga", 0.5022, 0.0026, 0.6012], ["Ga", 0.6688, 0.3319, 0.603], ["Ga", 0.8328, 0.6716, 0.6055], ["Ga", 0.8313, 0.1638, 0.601], ["N", 0.165, 0.6639, 0.5867], ["N", 0.3361, 0.0, 0.5864], ["N", 0.1677, 0.1653, 0.5875], ["N", 0.332, 0.4964, 0.5873], ["N", 0.4988, 0.8319, 0.5874], ["N", 0.5011, 0.3314, 0.5886], ["N", 0.6682, 0.6659, 0.5871], ["N", 0.8324, 0.9969, 0.5871], ["N", 0.6679, 0.1675, 0.5868], ["N", 0.8341, 0.5039, 0.5901], ["N", 0.0011, 0.8319, 0.5885], ["N", 0.9979, 0.3321, 0.5872], ["Ga", 0.166, 0.666, 0.5452], ["Ga", 0.3341, 0.0002, 0.5452], ["Ga", 0.1671, 0.1664, 0.5456], ["Ga", 0.3334, 0.4995, 0.5454], ["Ga", 0.5001, 0.8338, 0.5455], ["Ga", 0.5005, 0.3327, 0.5462], ["Ga", 0.6678, 0.6668, 0.5457], ["Ga", 0.833, 0.9998, 0.5454], ["Ga", 0.6668, 0.167, 0.5455], ["Ga", 0.8334, 0.5011, 0.547], ["Ga", 0.9993, 0.8323, 0.5462], ["Ga", 0.9993, 0.3334, 0.5456], ["N", 0.0, 0.5, 0.5318], ["N", 0.1667, 0.8333, 0.5318], ["N", 0.0, 0.0, 0.5318], ["N", 0.1667, 0.3333, 0.5318], ["N", 0.3333, 0.6667, 0.5318], ["N", 0.3333, 0.1667, 0.5318], ["N", 0.5, 0.5, 0.5318], ["N", 0.6667, 0.8333, 0.5318], ["N", 0.5, 0.0, 0.5318], ["N", 0.6667, 0.3333, 0.5318], ["N", 0.8333, 0.6667, 0.5318], ["N", 0.8333, 0.1667, 0.5318], ["Ga", 0.0, 0.5, 0.4898], ["Ga", 0.1667, 0.8333, 0.4898], ["Ga", 0.0, 0.0, 0.4898], ["Ga", 0.1667, 0.3333, 0.4898], ["Ga", 0.3333, 0.6667, 0.4898], ["Ga", 0.3333, 0.1667, 0.4898], ["Ga", 0.5, 0.5, 0.4898], ["Ga", 0.6667, 0.8333, 0.4898], ["Ga", 0.5, 0.0, 0.4898], ["Ga", 0.6667, 0.3333, 0.4898], ["Ga", 0.8333, 0.6667, 0.4898], ["Ga", 0.8333, 0.1667, 0.4898], ["N", 0.1667, 0.6667, 0.4761], ["N", 0.3333, 1.0, 0.4761], ["N", 0.1667, 0.1667, 0.4761], ["N", 0.3333, 0.5, 0.4761], ["N", 0.5, 0.8333, 0.4761], ["N", 0.5, 0.3333, 0.4761], ["N", 0.6667, 0.6667, 0.4761], ["N", 0.8333, 1.0, 0.4761], ["N", 0.6667, 0.1667, 0.4761], ["N", 0.8333, 0.5, 0.4761], ["N", 0.0, 0.8333, 0.4761], ["N", 1.0, 0.3333, 0.4761], ["Ga", 0.1667, 0.6667, 0.4342], ["Ga", 0.3333, 1.0, 0.4342], ["Ga", 0.1667, 0.1667, 0.4342], ["Ga", 0.3333, 0.5, 0.4342], ["Ga", 0.5, 0.8333, 0.4342], ["Ga", 0.5, 0.3333, 0.4342], ["Ga", 0.6667, 0.6667, 0.4342], ["Ga", 0.8333, 1.0, 0.4342], ["Ga", 0.6667, 0.1667, 0.4342], ["Ga", 0.8333, 0.5, 0.4342], ["Ga", 0.0, 0.8333, 0.4342], ["Ga", 1.0, 0.3333, 0.4342], ["N", 0.0, 0.5, 0.4205], ["N", 0.1667, 0.8333, 0.4205], ["N", 0.0, 0.0, 0.4205], ["N", 0.1667, 0.3333, 0.4205], ["N", 0.3333, 0.6667, 0.4205], ["N", 0.3333, 0.1667, 0.4205], ["N", 0.5, 0.5, 0.4205], ["N", 0.6667, 0.8333, 0.4205], ["N", 0.5, 0.0, 0.4205], ["N", 0.6667, 0.3333, 0.4205], ["N", 0.8333, 0.6667, 0.4205], ["N", 0.8333, 0.1667, 0.4205], ["Ga", 0.0, 0.5, 0.3786], ["Ga", 0.1667, 0.8333, 0.3786], ["Ga", 0.0, 0.0, 0.3786], ["Ga", 0.1667, 0.3333, 0.3786], ["Ga", 0.3333, 0.6667, 0.3786], ["Ga", 0.3333, 0.1667, 0.3786], ["Ga", 0.5, 0.5, 0.3786], ["Ga", 0.6667, 0.8333, 0.3786], ["Ga", 0.5, 0.0, 0.3786], ["Ga", 0.6667, 0.3333, 0.3786], ["Ga", 0.8333, 0.6667, 0.3786], ["Ga", 0.8333, 0.1667, 0.3786], ["N", 0.1667, 0.6667, 0.3648], ["N", 0.3333, 1.0, 0.3648], ["N", 0.1667, 0.1667, 0.3648], ["N", 0.3333, 0.5, 0.3648], ["N", 0.5, 0.8333, 0.3648], ["N", 0.5, 0.3333, 0.3648], ["N", 0.6667, 0.6667, 0.3648], ["N", 0.8333, 1.0, 0.3648], ["N", 0.6667, 0.1667, 0.3648], ["N", 0.8333, 0.5, 0.3648], ["N", 0.0, 0.8333, 0.3648], ["N", 1.0, 0.3333, 0.3648], ["H", 0.3333, 1.0, 0.343], ["H", 0.1667, 0.1667, 0.343], ["H", 0.3333, 0.5, 0.343], ["H", 0.5, 0.8333, 0.343], ["H", 0.6667, 0.6667, 0.343], ["H", 0.6667, 0.1667, 0.343], ["H", 0.8333, 0.5, 0.343], ["H", 0.0, 0.8333, 0.343], ["H", 1.0, 0.3333, 0.343], ["Ga", 0.9977, 0.5002, 0.9973], ["Ga", 0.1673, 0.8321, 0.0004], ["Ga", 0.9989, 0.0016, 0.0064], ["Ga", 0.1619, 0.3344, 0.9994], ["Ga", 0.3318, 0.667, 0.0002], ["Ga", 0.3368, 0.1694, 0.9975], ["Ga", 0.5011, 0.5017, 0.9985], ["Ga", 0.6638, 0.8296, 0.9998], ["Ga", 0.4989, 0.0022, 0.0016], ["Ga", 0.6675, 0.3366, 0.9994], ["Ga", 0.8308, 0.665, 0.0014], ["Ga", 0.8296, 0.1703, 0.9983], ["N", 0.1638, 0.6644, 0.0141], ["N", 0.3304, 0.0019, 0.0135], ["N", 0.1685, 0.169, 0.0126], ["N", 0.332, 0.4987, 0.0126], ["N", 0.4991, 0.8341, 0.0135], ["N", 0.4991, 0.3348, 0.013], ["N", 0.6658, 0.666, 0.0147], ["N", 0.831, 0.002, 0.0129], ["N", 0.666, 0.169, 0.0145], ["N", 0.8351, 0.5011, 0.0143], ["N", 1.0, 0.8346, 0.0136], ["N", 0.9969, 0.3344, 0.0136], ["Ga", 0.1655, 0.6651, 0.0554], ["Ga", 0.333, 0.0008, 0.0553], ["Ga", 0.1694, 0.1692, 0.0556], ["Ga", 0.3336, 0.5, 0.0549], ["Ga", 0.4995, 0.8333, 0.0555], ["Ga", 0.5005, 0.334, 0.0548], ["Ga", 0.666, 0.6658, 0.0557], ["Ga", 0.831, 0.0007, 0.0558], ["Ga", 0.6672, 0.1678, 0.0556], ["Ga", 0.834, 0.4993, 0.0555], ["Ga", 0.0, 0.8317, 0.0562], ["Ga", 0.9992, 0.3342, 0.055], ["N", 0.0, 0.5, 0.0694], ["N", 0.1667, 0.8333, 0.0694], ["N", 0.0, 0.0, 0.0694], ["N", 0.1667, 0.3333, 0.0694], ["N", 0.3333, 0.6667, 0.0694], ["N", 0.3333, 0.1667, 0.0694], ["N", 0.5, 0.5, 0.0694], ["N", 0.6667, 0.8333, 0.0694], ["N", 0.5, 0.0, 0.0694], ["N", 0.6667, 0.3333, 0.0694], ["N", 0.8333, 0.6667, 0.0694], ["N", 0.8333, 0.1667, 0.0694], ["Ga", 0.0, 0.5, 0.1113], ["Ga", 0.1667, 0.8333, 0.1113], ["Ga", 0.0, 0.0, 0.1113], ["Ga", 0.1667, 0.3333, 0.1113], ["Ga", 0.3333, 0.6667, 0.1113], ["Ga", 0.3333, 0.1667, 0.1113], ["Ga", 0.5, 0.5, 0.1113], ["Ga", 0.6667, 0.8333, 0.1113], ["Ga", 0.5, 0.0, 0.1113], ["Ga", 0.6667, 0.3333, 0.1113], ["Ga", 0.8333, 0.6667, 0.1113], ["Ga", 0.8333, 0.1667, 0.1113], ["N", 0.1667, 0.6667, 0.125], ["N", 0.3333, 1.0, 0.125], ["N", 0.1667, 0.1667, 0.125], ["N", 0.3333, 0.5, 0.125], ["N", 0.5, 0.8333, 0.125], ["N", 0.5, 0.3333, 0.125], ["N", 0.6667, 0.6667, 0.125], ["N", 0.8333, 1.0, 0.125], ["N", 0.6667, 0.1667, 0.125], ["N", 0.8333, 0.5, 0.125], ["N", 0.0, 0.8333, 0.125], ["N", 1.0, 0.3333, 0.125], ["Ga", 0.1667, 0.6667, 0.1669], ["Ga", 0.3333, 1.0, 0.1669], ["Ga", 0.1667, 0.1667, 0.1669], ["Ga", 0.3333, 0.5, 0.1669], ["Ga", 0.5, 0.8333, 0.1669], ["Ga", 0.5, 0.3333, 0.1669], ["Ga", 0.6667, 0.6667, 0.1669], ["Ga", 0.8333, 1.0, 0.1669], ["Ga", 0.6667, 0.1667, 0.1669], ["Ga", 0.8333, 0.5, 0.1669], ["Ga", 0.0, 0.8333, 0.1669], ["Ga", 1.0, 0.3333, 0.1669], ["N", 0.0, 0.5, 0.1806], ["N", 0.1667, 0.8333, 0.1806], ["N", 0.0, 0.0, 0.1806], ["N", 0.1667, 0.3333, 0.1806], ["N", 0.3333, 0.6667, 0.1806], ["N", 0.3333, 0.1667, 0.1806], ["N", 0.5, 0.5, 0.1806], ["N", 0.6667, 0.8333, 0.1806], ["N", 0.5, 0.0, 0.1806], ["N", 0.6667, 0.3333, 0.1806], ["N", 0.8333, 0.6667, 0.1806], ["N", 0.8333, 0.1667, 0.1806], ["Ga", 0.0, 0.5, 0.2226], ["Ga", 0.1667, 0.8333, 0.2226], ["Ga", 0.0, 0.0, 0.2226], ["Ga", 0.1667, 0.3333, 0.2226], ["Ga", 0.3333, 0.6667, 0.2226], ["Ga", 0.3333, 0.1667, 0.2226], ["Ga", 0.5, 0.5, 0.2226], ["Ga", 0.6667, 0.8333, 0.2226], ["Ga", 0.5, 0.0, 0.2226], ["Ga", 0.6667, 0.3333, 0.2226], ["Ga", 0.8333, 0.6667, 0.2226], ["Ga", 0.8333, 0.1667, 0.2226], ["N", 0.1667, 0.6667, 0.2363], ["N", 0.3333, 1.0, 0.2363], ["N", 0.1667, 0.1667, 0.2363], ["N", 0.3333, 0.5, 0.2363], ["N", 0.5, 0.8333, 0.2363], ["N", 0.5, 0.3333, 0.2363], ["N", 0.6667, 0.6667, 0.2363], ["N", 0.8333, 1.0, 0.2363], ["N", 0.6667, 0.1667, 0.2363], ["N", 0.8333, 0.5, 0.2363], ["N", 0.0, 0.8333, 0.2363], ["N", 1.0, 0.3333, 0.2363], ["H", 0.3333, 1.0, 0.2581], ["H", 0.1667, 0.1667, 0.2581], ["H", 0.3333, 0.5, 0.2581], ["H", 0.5, 0.8333, 0.2581], ["H", 0.6667, 0.6667, 0.2581], ["H", 0.6667, 0.1667, 0.2581], ["H", 0.8333, 0.5, 0.2581], ["H", 0.0, 0.8333, 0.2581], ["H", 1.0, 0.3333, 0.2581], ["Ta", 0.1282, 0.7298, 0.8153], ["Ti", 0.9518, 0.8803, 0.6704], ["O", 0.8175, 0.3401, 0.9112], ["Ti", 0.9762, 0.1685, 0.6608], ["O", 0.715, 0.2961, 0.7458], ["O", 0.0168, 0.6861, 0.9111], ["O", 0.0679, 0.1377, 0.7458], ["N", 0.5395, 0.2123, 0.9075], ["O", 0.3312, 0.6591, 0.6397], ["O", 0.6273, 0.0183, 0.911], ["O", 0.2037, 0.8443, 0.6386], ["N", 0.9371, 0.7102, 0.8257], ["O", 0.8632, 0.314, 0.8566], ["O", 0.5673, 0.4845, 0.6925], ["O", 0.3438, 0.185, 0.9583], ["O", 0.6356, 0.8087, 0.6404], ["Ta", 0.8984, 0.9926, 0.8912], ["O", 0.3855, 0.5324, 0.8041], ["O", 0.2376, 0.034, 0.7406], ["O", 0.5193, 0.5254, 0.9596], ["Ta", 0.6555, 0.9867, 0.8355], ["O", 0.2793, 0.5013, 0.8588], ["O", 0.7362, 0.1467, 0.6979], ["O", 0.0494, 0.6613, 0.7765], ["Ti", 0.4817, 0.8468, 0.899], ["O", 0.6763, 0.42, 0.8583], ["O", 0.7818, 0.7585, 0.6979], ["O", 0.4611, 0.2946, 0.7465], ["O", 0.338, 0.3426, 0.9053], ["N", 0.2934, 0.8053, 0.9062], ["Ti", 0.6123, 0.8778, 0.7654], ["O", 0.9632, 0.8231, 0.7433], ["Ti", 0.7748, 0.7059, 0.737], ["O", 0.7309, 0.5347, 0.7446], ["Ta", 0.8893, 0.8545, 0.8351], ["N", 0.9954, 0.5015, 0.9551], ["N", 0.4832, 0.6662, 0.9086], ["O", 0.3786, 0.8645, 0.6853], ["O", 0.5104, 0.0357, 0.963], ["N", 0.1297, 0.939, 0.6865], ["Ta", 0.3584, 0.7232, 0.7129], ["O", 0.2888, 0.7025, 0.8153], ["O", 0.0359, 0.5074, 0.6412], ["O", 0.3106, 0.6672, 0.9613], ["O", 0.9812, 0.1797, 0.9075], ["Ti", 0.9021, 0.3345, 0.8196], ["N", 0.0005, 0.9144, 0.8723], ["Ta", 0.6849, 0.2761, 0.8755], ["O", 0.5176, 0.7366, 0.6873], ["Ti", 0.1215, 0.0817, 0.7146], ["O", 0.1629, 0.8087, 0.9616], ["N", 0.698, 0.6951, 0.8354], ["O", 0.662, 0.807, 0.9617], ["O", 0.4501, 0.7308, 0.7464], ["Ti", 0.747, 0.5527, 0.8276], ["O", 0.6795, 0.307, 0.642], ["O", 0.1176, 0.3139, 0.9608], ["Ta", 0.7596, 0.1582, 0.7379], ["Ti", 0.4764, 0.817, 0.655], ["Ta", 0.1285, 0.8214, 0.7541], ["O", 0.0178, 0.3172, 0.6839], ["O", 0.3237, 0.1286, 0.6403], ["Ti", 0.5746, 0.6508, 0.8026], ["O", 0.8017, 0.0138, 0.7571], ["O", 0.7879, 0.8465, 0.9147], ["N", 0.8186, 0.7082, 0.6458], ["N", 0.5126, 0.0014, 0.6423], ["N", 0.8221, 0.1481, 0.6416], ["N", 0.221, 0.9189, 0.7907], ["O", 0.5049, 0.8581, 0.8617], ["O", 0.2336, 0.0297, 0.9063], ["O", 0.5792, 0.0156, 0.7498], ["Ta", 0.3044, 0.9858, 0.6646], ["O", 0.2235, 0.7648, 0.7298], ["Ta", 0.1438, 0.8483, 0.8898], ["O", 0.5167, 0.5192, 0.6395], ["O", 0.7034, 0.558, 0.9147], ["Ta", 0.3105, 0.1162, 0.7783], ["Ta", 0.3171, 0.4953, 0.8972], ["O", 0.7981, 0.1401, 0.81], ["Ti", 0.1403, 0.4647, 0.6626], ["N", 0.6222, 0.5099, 0.7964], ["Ta", 0.6414, 0.6532, 0.6648], ["Ta", 0.4556, 0.304, 0.7062], ["Ti", 0.3691, 0.1987, 0.9205], ["Ta", 0.6327, 0.6702, 0.9338], ["O", 0.7823, 0.3993, 0.803], ["N", 0.5892, 0.8527, 0.8043], ["O", 0.4697, 0.1599, 0.6891], ["Ti", 0.675, 0.1631, 0.6601], ["O", 0.1418, 0.3191, 0.6399], ["O", 0.9942, 0.011, 0.6402], ["N", 0.6868, 0.3502, 0.9592], ["O", 0.8312, 0.653, 0.9623], ["O", 0.603, 0.1229, 0.8502], ["O", 0.0516, 0.5255, 0.824], ["Ta", 0.6429, 0.1629, 0.9387], ["Ta", 0.1783, 0.6793, 0.9387], ["O", 0.2381, 0.5531, 0.6973], ["O", 0.1995, 0.1802, 0.7915], ["Ta", 0.9906, 0.153, 0.7815], ["O", 0.1863, 0.8256, 0.8523], ["N", 0.7971, 0.9714, 0.8571], ["Ti", 0.2322, 0.518, 0.8214], ["N", 0.8228, 0.187, 0.9578], ["O", 0.6692, 0.7317, 0.7645], ["O", 0.0686, 0.3145, 0.809], ["O", 0.9369, 0.983, 0.8041], ["O", 0.2673, 0.2465, 0.7002], ["Ta", 0.9861, 0.3126, 0.9361], ["O", 0.1614, 0.4912, 0.9146], ["Ta", 0.6434, 0.3723, 0.7744], ["O", 0.96, 0.0377, 0.6918], ["O", 0.9327, 0.2685, 0.76], ["O", 0.495, 0.2081, 0.7936], ["Ta", 0.8181, 0.5094, 0.9378]]}, "definitions": "The barrier for holes is the channel's valence edge less the insulator's, and that for electrons is the insulator's conduction edge less the channel's. By our own rule, the glass's valence edge passes over one filled level for every 20 anions, which in oxides usually puts it 0.2 to 0.7 eV under the highest, and with nitrogen can put it further. Its conduction edge passes over up to as many empty levels that are spread over fewer than ten atoms.", "run_times": ["r²SCAN and HSE06 on the channel's crystal (4 atoms): 11 s on 16 vCPUs (Intel Xeon).", "melt, quench and vibrations of the glass with PET-MAD, 6 runs (102 atoms): 1,870 to 2,064 s each on 4 vCPUs (AMD EPYC).", "r²SCAN relaxation of the glass in the DFT code, 6 runs (102 atoms): 342 to 1,065 s each on 16 vCPUs (Intel Xeon).", "levels of the glass in the DFT code, once with HSE06 and twice with dielectric-dependent PBE0, 6 runs (102 atoms): 423 to 748 s each on 16 vCPUs (Intel Xeon).", "melt and quench of the insulator on the channel with PET-MAD, 10 runs (284 atoms): 1,243 to 2,596 s each on 16 vCPUs (AMD EPYC).", "r²SCAN relaxation of the stack in the DFT code, 10 runs (374 atoms): 586 to 868 s each on 16 vCPUs (Intel Xeon)."]}